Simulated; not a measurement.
{"formula": "Ca2RhAgN", "space_group": "P4/mmm", "property": "electron–phonon coupling and superconductivity", "method": {"name": "Harmonic phonons and their coupling to the electrons by linear response in r²SCAN, without spin–orbit coupling, and then the isotropic Eliashberg equations, with an assumed μ* of 0.13, the conventional value (arXiv:cond-mat/9604124), which we take at the phonons' root mean square energy", "program": "dft", "known_error": "In our tests on 39 superconductors it gave 0.3 to 5.5 times the measured transition temperature, and typically 1.3 times, on 20 its λ was typically 1.5 times the value inferred from experiment, and a few metals that hardly superconduct, or don't, got transitions of up to 12 K."}, "notes": ["The mesh of phonons stands for a supercell 11 Å wide. The electrons' smearing of 0.4 eV, with which the phonons were calculated, can hide a weak charge-density wave. For the sums over the Fermi surface, the phonons and their coupling were interpolated onto a much denser mesh.", "A transition temperature of zero means that none was found down to 0.1 K."], "caution": "Some of these results are doubtful; see the notes after them.", "structure": {"cell": {"a": 5.022, "c": 3.793}, "sites": [["Ca", "2e", 0, 0.5, 0.5], ["Rh", "1a", 0, 0, 0], ["Ag", "1c", 0.5, 0.5, 0], ["N", "1b", 0, 0, 0.5]], "relaxed_in": "r²SCAN", "starting_structure": "a calculated one from the Open Quantum Materials Database"}, "values": {"electron_phonon_coupling_lambda": 0.18, "lambda_by_the_element_that_moves": {"Ca": 0.06, "Rh": 0.04, "Ag": 0.05, "N": 0.03}, "three_lowest_branches_share_of_lambda_percent": 31, "most_strongly_coupled_share_of_the_zone_that_gives_half_of_lambda_percent": 35, "superconducting_temperature_K": 0.0, "superconducting_temperature_at_other_mu_star_K": {"0.10": 0, "0.16": 0}, "superconducting_temperature_anisotropic_K": 0.0, "sommerfeld_coefficient_with_phonon_enhancement_mJ_per_K2_per_mol_of_formula_units": 5.4, "states_of_both_spins_at_fermi_level_per_eV_per_atom": 0.39, "plasma_energy_eV": 4.7, "root_mean_square_fermi_speed_1e6_m_per_s": 0.64, "coupling_weighted_logarithmic_mean_phonon_energy_meV": 18, "coupling_weighted_root_mean_square_phonon_energy_meV": 37, "lambda_times_mean_square_phonon_energy_meV2": 250, "phonon_energy_below_which_half_of_lambda_lies_meV": 20, "highest_phonon_energy_meV": 100}, "ground_state": {"method": "r²SCAN", "program": "dft", "energy_above_hull_meV_per_atom": 10, "magnetic_order": "none"}, "notes_on_the_results": {"notes": ["With an eighth of the points on the mesh for the Fermi surface, λ comes out 3% higher. The full mesh's density of states is within 3% of the converged one. The phonons' own mesh wasn't refined. The phonons were calculated directly at none of the wavevectors that would double the primitive cell, so an instability there could be missed."]}, "run_times": {"this_property": ["r²SCAN single point, 2 runs (5 atoms): 5 s (96 k-points) and 11 s (882 k-points) on 4 vCPUs (Intel Xeon).", "r²SCAN relaxation (5 atoms, 384 k-points, 4 steps): 11 s on 4 vCPUs (Intel Xeon).", "r²SCAN DFPT electron–phonon coupling with its ground state, Boltzmann resistivity and Eliashberg equations (5 atoms, 9×9×9 k-mesh, 3×3×3 q-mesh, 22×22×22 fine k- and q-mesh): 4.4 min on 60 vCPUs (Intel Xeon).", "Together these used 4.5 vCPU-hours."]}}